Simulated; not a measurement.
{"series": "Core levels of compounds of Ti, as free molecules", "what_changes": "the ligands", "about": "These values are gathered from the members' own records, and the series may have further members that aren't given here. A pair of members is compared in the methods that have both. The methods disagree on it if two put it in opposite orders, each by more than any stated margin, and it's otherwise too close to tell if one is within that margin. Signs are counted likewise. A percentage is null where the mean size is within the margin. Agreement between methods doesn't show that they're right.", "quantities": [{"quantity": "Ti 2p3/2 binding energy from the vacuum level, in eV", "methods_and_checks": ["Plane-wave PAW DFT in VASP 6.6.1, as the difference of total energies with and without a core hole, corrected on a surface for the hole's periodic images. Each functional takes the same structure, which r²SCAN+rVV10 in our DFT code relaxed, mostly from a learned potential's proposal. Each element's binding energies are tied to one measured line, so the functionals' agreement on their size shows little, and it's their changes between members that test them. The runs have a frozen core, and on our test molecules r²SCAN's 2p shifts of Al, Si, P and S were on average 6 to 7% larger than all-electron PySCF's, by up to 0.6 eV, and some metals' were off by as large a share or more. A small shift whose initial- and final-state parts nearly cancel can be off by a larger one. A member with unlike atoms of an element gives the sort that its note names. Unless the quantity names an element, that atom can be of another element from one member to the next, as the one that binds comes first. Outside metals each face has its own zero, its vacuum level, so a change of binding energy between faces includes that of their potentials, and spectra wouldn't show it as it stands. Members can differ in their site and coverage, and their own records have the known errors."], "members": [{"member": "TiF4", "note": "2p3/2 of Ti bonded to 4 F", "r²SCAN": 467.37, "HSE06": 467.63, "RPBE": 466.92, "PBEsol": 466.94}, {"member": "TiCl4", "note": "2p3/2 of Ti bonded to 4 Cl", "r²SCAN": 464.96, "HSE06": 464.96, "RPBE": 464.6, "PBEsol": 464.55}, {"member": "TiBr4", "note": "2p3/2 of Ti bonded to 4 Br", "r²SCAN": 464.14, "HSE06": 464.09, "RPBE": 463.74, "PBEsol": 463.76}, {"member": "TiI4", "note": "2p3/2 of Ti bonded to 4 I", "r²SCAN": 463.14, "HSE06": 463.08, "RPBE": 462.77, "PBEsol": 462.82}, {"member": "Ti(OMe)4", "note": "2p3/2 of Ti bonded to 4 O", "r²SCAN": 462.65, "HSE06": 462.83, "RPBE": 462.37, "PBEsol": 462.31}, {"member": "TiCp2Cl2", "note": "2p3/2 of Ti bonded to 2 Cl and 10 C", "r²SCAN": 462.41, "HSE06": 462.19, "RPBE": 462.19, "PBEsol": 462.24}, {"member": "TiCp(OMe)3", "note": "2p3/2 of Ti bonded to 3 O and 5 C", "r²SCAN": 462.14, "HSE06": 462.17, "RPBE": 461.9, "PBEsol": 461.88}, {"member": "TiCp2Me2", "note": "2p3/2 of Ti bonded to 12 C", "r²SCAN": 461.07, "HSE06": 460.7, "RPBE": 460.94, "PBEsol": 460.99}, {"member": "Ti(OEt)4", "note": "2p3/2 of Ti bonded to 4 O", "r²SCAN": 462.45, "HSE06": 462.63, "RPBE": 462.16, "PBEsol": 462.12}, {"member": "Ti(NMe2)4", "note": "2p3/2 of Ti bonded to 4 N", "r²SCAN": 460.57, "HSE06": 460.57, "RPBE": 460.4, "PBEsol": 460.31}, {"member": "TiCp(NMe2)3", "note": "2p3/2 of Ti bonded to 3 N and 5 C", "r²SCAN": 460.72, "HSE06": 460.65, "RPBE": 460.53, "PBEsol": 460.48}, {"member": "Ti(C5Me5)(OMe)3", "note": "2p3/2 of Ti bonded to 3 O and 5 C", "r²SCAN": 461.47, "HSE06": 461.47, "RPBE": 461.26, "PBEsol": 461.24}, {"member": "Ti(OiPr)4", "note": "2p3/2 of Ti bonded to 4 O", "r²SCAN": 462.3, "HSE06": 462.47, "RPBE": 462.0, "PBEsol": 461.98}, {"member": "Ti(NEtMe)4", "note": "2p3/2 of Ti bonded to 4 N", "r²SCAN": 460.46, "HSE06": 460.46, "RPBE": 460.27, "PBEsol": 460.21}, {"member": "Ti(OtBu)4", "note": "2p3/2 of Ti bonded to 4 O", "r²SCAN": 462.15, "HSE06": 462.33, "RPBE": 461.85, "PBEsol": 461.84}, {"member": "Ti(NEt2)4", "note": "2p3/2 of Ti bonded to 4 N", "r²SCAN": 460.38, "HSE06": 460.38, "RPBE": 460.17, "PBEsol": 460.13}], "agreement": {"margin": 0.1, "all methods": {"on_each_member's_sign": {"agree": 16, "disagree": 0}, "on_each_pair's_order": {"agree": 109, "disagree": 3, "too_close_to_tell": 8}}, "HSE06 against r²SCAN": {"on_each_member's_sign": {"agree": 16, "disagree": 0}, "on_each_pair's_order": {"agree": 112, "disagree": 2, "too_close_to_tell": 6}, "mean_difference": 0.0144, "mean_absolute_difference_as_percent_of_the_mean_size": 0.0, "mean_absolute_difference_in_changes_between_members_as_percent_of_their_mean_size": 8.8}, "RPBE against r²SCAN": {"on_each_member's_sign": {"agree": 16, "disagree": 0}, "on_each_pair's_order": {"agree": 116, "disagree": 0, "too_close_to_tell": 4}, "mean_difference": -0.269, "mean_absolute_difference_as_percent_of_the_mean_size": 0.1, "mean_absolute_difference_in_changes_between_members_as_percent_of_their_mean_size": 5.2}, "PBEsol against r²SCAN": {"on_each_member's_sign": {"agree": 16, "disagree": 0}, "on_each_pair's_order": {"agree": 114, "disagree": 0, "too_close_to_tell": 6}, "mean_difference": -0.286, "mean_absolute_difference_as_percent_of_the_mean_size": 0.1, "mean_absolute_difference_in_changes_between_members_as_percent_of_their_mean_size": 5.0}}}, {"quantity": "Cl 2p3/2 binding energy from the vacuum level, in eV", "methods_and_checks": ["Plane-wave PAW DFT in VASP 6.6.1, as the difference of total energies with and without a core hole, corrected on a surface for the hole's periodic images. Each functional takes the same structure, which r²SCAN+rVV10 in our DFT code relaxed, mostly from a learned potential's proposal. Each element's binding energies are tied to one measured line, so the functionals' agreement on their size shows little, and it's their changes between members that test them. The runs have a frozen core, and on our test molecules r²SCAN's 2p shifts of Al, Si, P and S were on average 6 to 7% larger than all-electron PySCF's, by up to 0.6 eV, and some metals' were off by as large a share or more. A small shift whose initial- and final-state parts nearly cancel can be off by a larger one. A member with unlike atoms of an element gives the sort that its note names. Unless the quantity names an element, that atom can be of another element from one member to the next, as the one that binds comes first. Outside metals each face has its own zero, its vacuum level, so a change of binding energy between faces includes that of their potentials, and spectra wouldn't show it as it stands. Members can differ in their site and coverage, and their own records have the known errors."], "members": [{"member": "TiCl4", "note": "2p3/2 of Cl bonded to Ti", "r²SCAN": 206.03, "HSE06": 206.06, "RPBE": 205.91, "PBEsol": 206.03}, {"member": "TiCp2Cl2", "note": "2p3/2 of Cl bonded to Ti", "r²SCAN": 203.78, "HSE06": 203.75, "RPBE": 203.73, "PBEsol": 203.89}], "agreement": {"margin": 0.1, "all methods": {"on_each_member's_sign": {"agree": 2, "disagree": 0}, "on_each_pair's_order": {"agree": 1, "disagree": 0}}, "HSE06 against r²SCAN": {"on_each_member's_sign": {"agree": 2, "disagree": 0}, "on_each_pair's_order": {"agree": 1, "disagree": 0}, "mean_difference": 0.0, "mean_absolute_difference_as_percent_of_the_mean_size": 0.0, "mean_absolute_difference_in_changes_between_members_as_percent_of_their_mean_size": 2.7}, "RPBE against r²SCAN": {"on_each_member's_sign": {"agree": 2, "disagree": 0}, "on_each_pair's_order": {"agree": 1, "disagree": 0}, "mean_difference": -0.085, "mean_absolute_difference_as_percent_of_the_mean_size": 0.0, "mean_absolute_difference_in_changes_between_members_as_percent_of_their_mean_size": 3.1}, "PBEsol against r²SCAN": {"on_each_member's_sign": {"agree": 2, "disagree": 0}, "on_each_pair's_order": {"agree": 1, "disagree": 0}, "mean_difference": 0.055, "mean_absolute_difference_as_percent_of_the_mean_size": 0.0, "mean_absolute_difference_in_changes_between_members_as_percent_of_their_mean_size": 4.9}}}, {"quantity": "C 1s binding energy from the vacuum level, in eV", "methods_and_checks": ["Plane-wave PAW DFT in VASP 6.6.1, as the difference of total energies with and without a core hole, corrected on a surface for the hole's periodic images. Each functional takes the same structure, which r²SCAN+rVV10 in our DFT code relaxed, mostly from a learned potential's proposal. Each element's binding energies are tied to one measured line, so the functionals' agreement on their size shows little, and it's their changes between members that test them. The runs have a frozen core, and on our test molecules r²SCAN's 2p shifts of Al, Si, P and S were on average 6 to 7% larger than all-electron PySCF's, by up to 0.6 eV, and some metals' were off by as large a share or more. A small shift whose initial- and final-state parts nearly cancel can be off by a larger one. A member with unlike atoms of an element gives the sort that its note names. Unless the quantity names an element, that atom can be of another element from one member to the next, as the one that binds comes first. Outside metals each face has its own zero, its vacuum level, so a change of binding energy between faces includes that of their potentials, and spectra wouldn't show it as it stands. Members can differ in their site and coverage, and their own records have the known errors."], "members": [{"member": "Ti(OMe)4", "note": "1s of C bonded to 3 H and O", "r²SCAN": 291.95, "HSE06": 291.99, "RPBE": 291.83, "PBEsol": 291.89}, {"member": "TiCp2Cl2", "note": "1s of C bonded to H, 2 C and Ti", "r²SCAN": 290.52, "HSE06": 290.61, "RPBE": 290.41, "PBEsol": 290.6}, {"member": "TiCp(OMe)3", "note": "1s of C bonded to H, 2 C and Ti", "r²SCAN": 290.24, "HSE06": 290.37, "RPBE": 290.12, "PBEsol": 290.3}, {"member": "TiCp2Me2", "note": "1s of C bonded to H, 2 C and Ti", "r²SCAN": 290.05, "HSE06": 290.11, "RPBE": 289.97, "PBEsol": 290.16}, {"member": "Ti(OEt)4", "note": "1s of C bonded to 3 H and C", "r²SCAN": 290.4, "HSE06": 290.43, "RPBE": 290.35, "PBEsol": 290.41}, {"member": "Ti(NMe2)4", "note": "1s of C bonded to 3 H and N", "r²SCAN": 290.77, "HSE06": 290.8, "RPBE": 290.7, "PBEsol": 290.75}, {"member": "TiCp(NMe2)3", "note": "1s of C bonded to H, 2 C and Ti", "r²SCAN": 289.74, "HSE06": 289.86, "RPBE": 289.63, "PBEsol": 289.8}, {"member": "Ti(C5Me5)(OMe)3", "note": "1s of C bonded to 3 H and C", "r²SCAN": 290.37, "HSE06": 290.41, "RPBE": 290.28, "PBEsol": 290.35}, {"member": "Ti(OiPr)4", "note": "1s of C bonded to 3 H and C", "r²SCAN": 290.14, "HSE06": 290.16, "RPBE": 290.08, "PBEsol": 290.15}, {"member": "Ti(NEtMe)4", "note": "1s of C bonded to 3 H and C", "r²SCAN": 289.98, "HSE06": 289.99, "RPBE": 289.93, "PBEsol": 290.0}, {"member": "Ti(OtBu)4", "note": "1s of C bonded to 3 H and C", "r²SCAN": 290.04, "HSE06": 290.07, "RPBE": 290.0, "PBEsol": 290.07}, {"member": "Ti(NEt2)4", "note": "1s of C bonded to 3 H and C", "r²SCAN": 289.94, "HSE06": 289.96, "RPBE": 289.89, "PBEsol": 289.97}], "agreement": {"margin": 0.1, "all methods": {"on_each_member's_sign": {"agree": 12, "disagree": 0}, "on_each_pair's_order": {"agree": 52, "disagree": 0, "too_close_to_tell": 14}}, "HSE06 against r²SCAN": {"on_each_member's_sign": {"agree": 12, "disagree": 0}, "on_each_pair's_order": {"agree": 54, "disagree": 0, "too_close_to_tell": 12}, "mean_difference": 0.0517, "mean_absolute_difference_as_percent_of_the_mean_size": 0.0, "mean_absolute_difference_in_changes_between_members_as_percent_of_their_mean_size": 7.5}, "RPBE against r²SCAN": {"on_each_member's_sign": {"agree": 12, "disagree": 0}, "on_each_pair's_order": {"agree": 55, "disagree": 0, "too_close_to_tell": 11}, "mean_difference": -0.0792, "mean_absolute_difference_as_percent_of_the_mean_size": 0.0, "mean_absolute_difference_in_changes_between_members_as_percent_of_their_mean_size": 6.1}, "PBEsol against r²SCAN": {"on_each_member's_sign": {"agree": 12, "disagree": 0}, "on_each_pair's_order": {"agree": 56, "disagree": 0, "too_close_to_tell": 10}, "mean_difference": 0.0258, "mean_absolute_difference_as_percent_of_the_mean_size": 0.0, "mean_absolute_difference_in_changes_between_members_as_percent_of_their_mean_size": 9.5}}}, {"quantity": "O 1s binding energy from the vacuum level, in eV", "methods_and_checks": ["Plane-wave PAW DFT in VASP 6.6.1, as the difference of total energies with and without a core hole, corrected on a surface for the hole's periodic images. Each functional takes the same structure, which r²SCAN+rVV10 in our DFT code relaxed, mostly from a learned potential's proposal. Each element's binding energies are tied to one measured line, so the functionals' agreement on their size shows little, and it's their changes between members that test them. The runs have a frozen core, and on our test molecules r²SCAN's 2p shifts of Al, Si, P and S were on average 6 to 7% larger than all-electron PySCF's, by up to 0.6 eV, and some metals' were off by as large a share or more. A small shift whose initial- and final-state parts nearly cancel can be off by a larger one. A member with unlike atoms of an element gives the sort that its note names. Unless the quantity names an element, that atom can be of another element from one member to the next, as the one that binds comes first. Outside metals each face has its own zero, its vacuum level, so a change of binding energy between faces includes that of their potentials, and spectra wouldn't show it as it stands. Members can differ in their site and coverage, and their own records have the known errors."], "members": [{"member": "Ti(OMe)4", "note": "1s of O bonded to C and Ti", "r²SCAN": 536.89, "HSE06": 536.91, "RPBE": 536.77, "PBEsol": 537.0}, {"member": "TiCp(OMe)3", "note": "1s of O bonded to C and Ti", "r²SCAN": 536.55, "HSE06": 536.51, "RPBE": 536.44, "PBEsol": 536.68}, {"member": "Ti(OEt)4", "note": "1s of O bonded to C and Ti", "r²SCAN": 536.58, "HSE06": 536.6, "RPBE": 536.45, "PBEsol": 536.69}, {"member": "Ti(C5Me5)(OMe)3", "note": "1s of O bonded to C and Ti", "r²SCAN": 536.2, "HSE06": 536.16, "RPBE": 536.09, "PBEsol": 536.34}, {"member": "Ti(OiPr)4", "note": "1s of O bonded to C and Ti", "r²SCAN": 536.33, "HSE06": 536.34, "RPBE": 536.18, "PBEsol": 536.44}, {"member": "Ti(OtBu)4", "note": "1s of O bonded to C and Ti", "r²SCAN": 536.16, "HSE06": 536.17, "RPBE": 536.01, "PBEsol": 536.28}], "agreement": {"margin": 0.1, "all methods": {"on_each_member's_sign": {"agree": 6, "disagree": 0}, "on_each_pair's_order": {"agree": 12, "disagree": 0, "too_close_to_tell": 3}}, "HSE06 against r²SCAN": {"on_each_member's_sign": {"agree": 6, "disagree": 0}, "on_each_pair's_order": {"agree": 13, "disagree": 0, "too_close_to_tell": 2}, "mean_difference": -0.00333, "mean_absolute_difference_as_percent_of_the_mean_size": 0.0, "mean_absolute_difference_in_changes_between_members_as_percent_of_their_mean_size": 9.6}, "RPBE against r²SCAN": {"on_each_member's_sign": {"agree": 6, "disagree": 0}, "on_each_pair's_order": {"agree": 12, "disagree": 0, "too_close_to_tell": 3}, "mean_difference": -0.128, "mean_absolute_difference_as_percent_of_the_mean_size": 0.0, "mean_absolute_difference_in_changes_between_members_as_percent_of_their_mean_size": 6.6}, "PBEsol against r²SCAN": {"on_each_member's_sign": {"agree": 6, "disagree": 0}, "on_each_pair's_order": {"agree": 12, "disagree": 0, "too_close_to_tell": 3}, "mean_difference": 0.12, "mean_absolute_difference_as_percent_of_the_mean_size": 0.0, "mean_absolute_difference_in_changes_between_members_as_percent_of_their_mean_size": 4.4}}}, {"quantity": "N 1s binding energy from the vacuum level, in eV", "methods_and_checks": ["Plane-wave PAW DFT in VASP 6.6.1, as the difference of total energies with and without a core hole, corrected on a surface for the hole's periodic images. Each functional takes the same structure, which r²SCAN+rVV10 in our DFT code relaxed, mostly from a learned potential's proposal. Each element's binding energies are tied to one measured line, so the functionals' agreement on their size shows little, and it's their changes between members that test them. The runs have a frozen core, and on our test molecules r²SCAN's 2p shifts of Al, Si, P and S were on average 6 to 7% larger than all-electron PySCF's, by up to 0.6 eV, and some metals' were off by as large a share or more. A small shift whose initial- and final-state parts nearly cancel can be off by a larger one. A member with unlike atoms of an element gives the sort that its note names. Unless the quantity names an element, that atom can be of another element from one member to the next, as the one that binds comes first. Outside metals each face has its own zero, its vacuum level, so a change of binding energy between faces includes that of their potentials, and spectra wouldn't show it as it stands. Members can differ in their site and coverage, and their own records have the known errors."], "members": [{"member": "Ti(NMe2)4", "note": "1s of N bonded to 2 C and Ti", "r²SCAN": 402.84, "HSE06": 402.9, "RPBE": 402.77, "PBEsol": 403.0}, {"member": "TiCp(NMe2)3", "note": "1s of N bonded to 2 C and Ti", "r²SCAN": 402.82, "HSE06": 402.82, "RPBE": 402.77, "PBEsol": 403.03}, {"member": "Ti(NEtMe)4", "note": "1s of N bonded to 2 C and Ti", "r²SCAN": 402.6, "HSE06": 402.66, "RPBE": 402.53, "PBEsol": 402.78}, {"member": "Ti(NEt2)4", "note": "1s of N bonded to 2 C and Ti", "r²SCAN": 402.43, "HSE06": 402.5, "RPBE": 402.34, "PBEsol": 402.6}], "agreement": {"margin": 0.1, "all methods": {"on_each_member's_sign": {"agree": 4, "disagree": 0}, "on_each_pair's_order": {"agree": 5, "disagree": 0, "too_close_to_tell": 1}}, "HSE06 against r²SCAN": {"on_each_member's_sign": {"agree": 4, "disagree": 0}, "on_each_pair's_order": {"agree": 5, "disagree": 0, "too_close_to_tell": 1}, "mean_difference": 0.0475, "mean_absolute_difference_as_percent_of_the_mean_size": 0.0, "mean_absolute_difference_in_changes_between_members_as_percent_of_their_mean_size": 14.5}, "RPBE against r²SCAN": {"on_each_member's_sign": {"agree": 4, "disagree": 0}, "on_each_pair's_order": {"agree": 5, "disagree": 0, "too_close_to_tell": 1}, "mean_difference": -0.07, "mean_absolute_difference_as_percent_of_the_mean_size": 0.0, "mean_absolute_difference_in_changes_between_members_as_percent_of_their_mean_size": 8.3}, "PBEsol against r²SCAN": {"on_each_member's_sign": {"agree": 4, "disagree": 0}, "on_each_pair's_order": {"agree": 5, "disagree": 0, "too_close_to_tell": 1}, "mean_difference": 0.18, "mean_absolute_difference_as_percent_of_the_mean_size": 0.0, "mean_absolute_difference_in_changes_between_members_as_percent_of_their_mean_size": 11.0}}}]}